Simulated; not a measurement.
{"material": "amorphous GeO₂", "defect": "Ta in place of Ge", "method": "These results are calculated by density functional theory, in the hybrid HSE06 unless a key names another functional. The film is modelled by 6 periodic cells, with no surface, which were chosen from 11 for a low energy and a wide gap. First the learned potential PET-MAD-S 1.6 quenched them from the melt at about 60 K/ps, with springs to keep hot anions from pairing. r²SCAN then aged each by keeping whichever of over 100 local disturbances lowered it, and r²SCAN+rVV10 relaxed it to zero stress. Plain r²SCAN then relaxed its atoms once more. Each site is a random Ge atom of a cell. The film only relaxes about the defect, and isn't melted or annealed with it, so an impurity that was there during growth may be bonded otherwise. Our plane-wave PAW DFT code relaxed each charge at fixed volume and spin, first in r²SCAN (500 eV) from distorted starts and from the neighbouring charges' structures, and then in HSE06 (450 eV) from the best of those, at the k-point (¼, ¼, ¼), with Γ too for the band edges. Spin–orbit coupling and zero-point motion are left out. Charged cells have Kumagai and Oba's correction, and vertical levels that of Gake et al., both in our own code, with the film's dielectric constants from perturbation theory in r²SCAN, at Γ in one to three of its cells.", "known_error": "In our tests, mostly on vacancies, H and main-group guests in oxides and nitrides, a site's thermodynamic level in HSE06 moved by 0.05 eV in VASP at the same structures (root mean square), by 0.2 in a cell four times as large, and by 0.2 with 60% more starts, which moved a mean of six sites by 0.1. Most hardly moved, and a few by 1 eV or more. Those starts moved HSE06's vertical levels by 0.4 eV, and formation energies in both HSE06 and r²SCAN by 0.2, apart from two sites in Si₃N₄. Where we compared them, HSE06's gaps of such cells lay from about 1.5 eV under measured ones (SiO₂ and AlN) to about 1 over (Nb₂O₅), so whether a level near an edge is in a real film's gap isn't settled.", "check_against_measurements": "In HSE06, eleven vertical levels in amorphous oxides were 0.9 eV from measured absorption, photoemission and detrapping energies (root mean square), which misses our bar of 0.6, though an absorption also has the attraction that these leave out. The error in a change was 1.2 eV, against 2.1 for predicting none. HSE06's thermodynamic levels in two silicate glasses failed against redox potentials in melts: under 80% of pairs were in order, and changes were worse than predicting none. A melt compensates each charge and these cells don't, and the errors follow the defect's charge, by about 1 eV for each unit.", "definitions": "A level is the Fermi level at which two relaxed charges are equal in energy, whatever barrier lies between them. A vertical level keeps the atoms of its first charge, and has no attraction between electron and hole. Each method's edges are its own highest filled and lowest empty levels of the same cell with nothing added. They can be tail states, and they and the film's own traps can lie on the miscoordinated atoms that a fast quench leaves. U is the level at which a charge gains an electron less that at which it loses one. It is given only at sites where every carrier is on or beside the defect, and the spin on the Ta changes in both steps with no bond between anions made or broken, so its mean needn't be the difference of the mean levels. A carrier counts as spread if under about half of it lies in a sphere of 15 atoms' volume. So small a cell can't hold a shallow, hydrogen-like state. A state with no unpaired electron is spin-restricted. Each method has its own state of each charge, which is the lowest that it found, except that one with a spread carrier has to be 0.7 eV lower to count, and one with a carrier trapped elsewhere 0.5 eV. Charges that weren't tried can be lower, as the film itself can trap further carriers. A bond is any contact within 0.45 Å of the covalent radii's sum that no third atom bridges at over 80°. Formation energies have the Fermi level at the method's own valence edge, and exchange atoms with bcc Ta and Ge. They leave out what the glass itself gained, where undoing the defect shows a gain. If the Ta held all the change, its formal valence would be the charge plus 4. An atom's spin or share is that in its Voronoi cell.", "charges_tried": ["+1", "0", "−1"], "site": "6 of 6", "place_angstrom": [0.03, 0.58, 3.05], "bonds_of_the_Ge_that_was_there_in_r2scan": "O at 1.74, O at 1.75, O at 1.75, O at 1.75 Å", "the_host_cells_atoms_by_number_of_bonds_in_r2scan": {"Ge": {"4": 36}, "O": {"2": 72}}, "structure_before_relaxing_made_from_the_r2scan_host": {"lattice_angstrom": [[12.216, -0.336, -0.375], [-0.352, 12.298, 0.174], [-0.378, 0.186, 11.481]], "positions_angstrom": {"Ge1": [4.86, 0.44, 0.19], "Ge2": [6.83, 8.52, 10.1], "Ge3": [-0.54, 3.35, 10.43], "Ge4": [0.73, 9.36, 10.86], "Ge5": [4.32, 2.21, 8.97], "Ge6": [9.07, 8.0, 1.31], "Ge7": [1.39, 0.42, 5.83], "Ge8": [5.92, 10.61, 8.27], "Ge9": [1.84, 3.31, 5.37], "Ge10": [2.24, 6.26, 4.77], "Ge11": [1.4, 2.48, 8.1], "Ge12": [11.34, 9.26, 7.46], "Ge13": [2.13, 7.08, 8.0], "Ge14": [7.05, 9.04, 5.98], "Ge15": [1.27, 8.75, 3.51], "Ge16": [6.58, 1.39, 7.22], "Ge17": [6.08, 2.75, 1.65], "Ge18": [10.29, 5.98, 3.48], "Ge19": [3.29, 4.46, 1.14], "Ge20": [4.14, 5.23, 9.86], "Ge21": [1.81, 9.72, 6.42], "Ge22": [4.03, 10.02, 10.54], "Ge23": [-0.35, 6.58, 10.3], "Ge24": [3.63, 7.49, 2.4], "Ge25": [1.88, 1.79, 1.03], "Ge26": [6.91, 4.95, 11.27], "Ge27": [7.38, 5.02, 2.96], "Ge28": [11.21, 3.07, 3.67], "Ge29": [9.01, 1.97, 5.55], "Ge30": [6.43, 7.96, 3.19], "Ge31": [9.42, 6.96, 6.29], "Ge32": [11.46, 10.01, 1.29], "Ge33": [9.22, 1.82, 8.48], "Ge34": [9.28, 11.52, 6.87], "Ge35": [8.71, 6.24, 9.04], "O36": [11.63, 1.87, 2.5], "O37": [2.03, 3.4, 1.7], "O38": [2.29, 3.55, 7.04], "O39": [2.88, 4.55, 10.86], "O40": [0.54, 10.41, 0.48], "O41": [0.18, 3.42, 8.85], "O42": [-0.02, 9.72, 9.33], "O43": [9.75, 2.62, 7.01], "O44": [10.88, 11.55, 1.84], "O45": [1.59, 0.6, 2.27], "O46": [3.52, 6.52, 8.88], "O47": [2.37, 8.69, 2.14], "O48": [0.56, 1.89, -0.12], "O49": [5.15, 1.23, 10.16], "O50": [9.58, 0.33, 5.34], "O51": [1.99, 6.26, 6.47], "O52": [7.41, 7.42, 8.84], "O53": [8.11, 7.6, -0.08], "O54": [2.33, 1.67, 4.97], "O55": [-0.35, 4.98, 11.04], "O56": [7.47, 2.04, 8.59], "O57": [10.27, 6.95, 2.03], "O58": [6.99, 3.31, 3.04], "O59": [6.51, 3.29, 11.62], "O60": [4.78, 3.91, 1.82], "O61": [9.41, 0.08, 8.22], "O62": [2.63, 1.84, 9.15], "O63": [5.15, 8.23, 2.01], "O64": [6.4, 11.95, 7.29], "O65": [4.89, 1.72, 7.39], "O66": [8.73, 5.37, 3.98], "O67": [9.08, 5.65, 7.42], "O68": [2.01, 11.43, 6.69], "O69": [8.31, 10.18, 6.35], "O70": [6.22, 6.23, 3.46], "O71": [10.04, 9.28, 0.63], "O72": [10.02, 8.15, 7.45], "O73": [4.78, 3.89, 8.95], "O74": [5.81, 9.23, 7.19], "O75": [5.75, 1.04, 1.59], "O76": [2.24, 9.49, 4.76], "O77": [9.56, 2.81, 4.15], "O78": [-0.15, 12.2, 4.83], "O79": [3.34, 1.26, 0.28], "O80": [10.88, 10.87, 7.05], "O81": [10.2, 6.75, 9.81], "O82": [3.65, 7.04, 4.11], "O83": [11.3, 4.65, 2.97], "O84": [0.3, 7.75, 11.42], "O85": [0.6, 6.76, 8.8], "O86": [2.43, 4.57, 4.33], "O87": [7.99, 8.47, 2.6], "O88": [8.1, 4.91, 10.01], "O89": [4.17, 11.19, 11.86], "O90": [10.01, 2.49, 9.87], "O91": [5.13, 8.65, 10.6], "O92": [2.62, 8.74, 7.64], "O93": [0.89, 7.09, 3.99], "O94": [7.26, 2.0, 5.72], "O95": [0.08, 3.34, 5.4], "O96": [2.45, 9.33, 10.61], "O97": [4.36, 10.87, 9.03], "O98": [10.63, 6.73, 5.05], "O99": [-0.19, 9.58, 3.14], "O100": [7.88, 5.41, 1.32], "O101": [7.87, 7.52, 5.71], "O102": [6.14, 9.1, 4.48], "O103": [7.12, 10.16, 9.5], "O104": [0.17, 9.12, 6.52], "O105": [5.48, 5.87, 10.8], "O106": [0.64, 1.18, 7.22], "O107": [3.06, 6.14, 1.46], "Ta108": [0.03, 0.58, 3.05]}}, "gap_in_hse06_ev": 5.16, "gap_in_r2scan_ev": 3.88, "levels": [{"charges": "+1/0", "above_valence_edge_in_hse06_ev": 5.12, "below_conduction_edge_in_hse06_ev": 0.03, "above_valence_edge_in_r2scan_ev": 4.17, "notes_on_hse06": ["Here a carrier lies mainly on the film's atoms beyond the defect's first neighbours at charge 0, in a trap that the film has anyway or that the defect made."]}, {"charges": "0/−1", "above_valence_edge_in_hse06_ev": 3.49, "below_conduction_edge_in_hse06_ev": 1.66, "above_valence_edge_in_r2scan_ev": 2.38, "notes_on_hse06": ["Here a carrier lies mainly on the film's atoms beyond the defect's first neighbours at charge 0 and −1, in a trap that the film has anyway or that the defect made."]}, {"charges": "+1/−1", "above_valence_edge_in_hse06_ev": 4.31, "below_conduction_edge_in_hse06_ev": 0.85, "above_valence_edge_in_r2scan_ev": 3.28, "notes_on_hse06": ["Here a carrier lies mainly on the film's atoms beyond the defect's first neighbours at charge −1, in a trap that the film has anyway or that the defect made."]}], "states_in_hse06": [{"charge": "+1", "unpaired_electrons": 0, "lowest_of_the_charges_tried_at_fermi_levels": "below 4.31 eV", "formation_energy_in_r2scan_ev": -5.74, "correction_included_in_hse06_ev": 0.39, "bonds_of_the_added_Ta": "O at 1.81, O at 1.83, O at 1.88, O at 1.91, O at 2.38 Å", "unpaired_electrons_tried_in_either_method": [0], "starts": {"HSE06": 3, "r²SCAN": 8}, "largest_force_ev_per_angstrom": 0.018, "relaxed_positions_of_atoms_that_moved_over_0.15_angstrom": {"Ge1": [4.72, 0.42, 0.28], "Ge3": [-0.76, 3.3, 10.53], "Ge5": [4.18, 2.29, 9.0], "Ge7": [1.56, 0.34, 6.02], "Ge9": [1.75, 3.16, 5.28], "Ge11": [1.17, 2.52, 8.14], "Ge16": [6.41, 1.33, 7.34], "Ge19": [3.48, 4.57, 0.98], "Ge20": [4.31, 5.26, 9.71], "Ge26": [7.05, 4.89, 11.22], "Ge28": [10.87, 3.11, 3.69], "Ge29": [8.91, 2.12, 5.9], "Ge33": [8.97, 1.73, 8.79], "O36": [10.64, 1.77, 2.58], "O37": [2.26, 3.47, 1.53], "O38": [1.69, 3.66, 6.94], "O39": [3.07, 4.56, 10.74], "O41": [-0.19, 3.22, 8.89], "O43": [9.49, 2.69, 7.43], "O44": [11.06, 11.49, 1.89], "O45": [1.33, 1.23, 2.53], "O46": [3.65, 6.56, 8.81], "O48": [0.47, 1.93, 0.0], "O49": [4.88, 1.46, 10.35], "O50": [9.61, 0.55, 5.55], "O54": [2.54, 1.6, 5.24], "O56": [7.22, 1.86, 8.82], "O59": [6.69, 3.23, 11.63], "O60": [4.97, 4.06, 1.69], "O61": [9.24, 0.04, 8.35], "O62": [2.46, 2.16, 9.24], "O65": [4.7, 1.56, 7.51], "O66": [8.7, 5.51, 3.9], "O68": [2.17, 11.34, 6.78], "O69": [8.28, 10.33, 6.2], "O73": [4.79, 3.9, 8.74], "O75": [5.56, 1.15, 1.65], "O77": [9.54, 3.24, 4.76], "O78": [-0.01, 12.16, 5.0], "O79": [3.01, 0.7, 0.47], "O80": [10.78, 10.95, 7.24], "O82": [3.63, 6.9, 4.02], "O85": [0.7, 6.56, 8.82], "O86": [2.3, 4.47, 4.31], "O88": [8.24, 4.87, 9.97], "O89": [4.32, 11.2, 11.87], "O90": [9.82, 2.33, 10.18], "O94": [7.15, 2.07, 5.94], "O95": [0.12, 2.66, 4.71], "O104": [0.11, 9.28, 6.52], "O105": [5.65, 5.8, 10.67], "O106": [0.69, 1.06, 7.34], "O107": [3.17, 6.22, 1.28], "Ta108": [-0.25, 0.78, 3.31]}}, {"charge": "0", "unpaired_electrons": 1, "carriers": "some trapped elsewhere in the film", "formation_energy_in_r2scan_ev": -1.57, "bonds_of_the_added_Ta": "O at 1.85, O at 1.89, O at 1.91, O at 1.96, O at 1.97 Å", "atoms_with_most_spin": [{"atom": "Ge32", "spin": 0.6, "from_the_added_atom_angstrom": 3.3, "bonds": "O at 1.73, O at 1.77, O at 1.80 Å"}, {"atom": "O40", "spin": 0.13, "from_the_added_atom_angstrom": 3.5, "bonds": "Ge at 1.74, Ge at 1.80 Å"}, {"atom": "O71", "spin": 0.11, "from_the_added_atom_angstrom": 3.9, "bonds": "Ge at 1.72, Ge at 1.73 Å"}], "other_minima": [{"uncorrected_energy_over_this_in_hse06_ev": 0.17, "unpaired_electrons": 1}], "unpaired_electrons_tried_in_either_method": [1], "starts": {"HSE06": 2, "r²SCAN": 13}, "largest_force_ev_per_angstrom": 0.011, "relaxed_positions_of_atoms_that_moved_over_0.15_angstrom": {"Ge10": [2.06, 6.4, 4.7], "Ge15": [1.34, 9.06, 3.52], "Ge18": [10.25, 5.73, 3.49], "Ge28": [11.19, 2.8, 3.59], "Ge29": [8.98, 1.82, 5.48], "Ge32": [10.86, 10.45, 0.07], "O36": [11.72, 1.48, 2.63], "O38": [2.2, 3.68, 6.99], "O40": [0.4, 10.5, 0.19], "O42": [0.13, 9.47, 9.17], "O44": [10.69, 11.58, 1.43], "O45": [1.68, 0.52, 2.1], "O46": [3.55, 6.47, 8.74], "O50": [9.51, 0.16, 5.39], "O51": [1.84, 6.39, 6.4], "O57": [10.18, 6.75, 2.09], "O62": [2.66, 2.01, 9.14], "O66": [8.69, 5.16, 4.03], "O68": [2.14, 11.49, 6.73], "O69": [8.31, 10.06, 6.54], "O71": [10.27, 8.99, 0.78], "O72": [10.14, 8.03, 7.33], "O76": [2.44, 9.52, 4.82], "O77": [9.52, 2.53, 4.01], "O78": [-0.1, 12.19, 5.03], "O80": [10.83, 10.84, 7.29], "O83": [11.23, 4.41, 2.92], "O86": [2.13, 4.68, 4.27], "O93": [0.81, 7.4, 3.92], "O95": [-0.03, 3.23, 5.39], "O98": [10.64, 6.47, 5.04], "O99": [0.24, 10.33, 3.16], "O104": [0.21, 9.32, 6.37], "Ta108": [0.13, -0.05, 2.95]}}, {"charge": "−1", "unpaired_electrons": 0, "carriers": "some trapped elsewhere in the film", "lowest_of_the_charges_tried_at_fermi_levels": "above 4.31 eV", "formation_energy_in_r2scan_ev": 0.81, "correction_included_in_hse06_ev": 0.21, "bonds_of_the_added_Ta": "O at 1.86, O at 1.89, O at 1.91, O at 1.95, O at 2.04 Å", "shortest_new_or_shortened_unbridged_contacts_between_the_films_cations": ["Ge15–Ge32 at 2.43 Å"], "trapped_pairs": [{"what": "a pair of electrons", "mainly_on": [{"atom": "O71", "share": 0.24, "from_the_added_atom_angstrom": 3.8, "bonds": "Ge at 1.72, Ge at 1.82 Å"}, {"atom": "Ge15", "share": 0.14, "from_the_added_atom_angstrom": 4.6, "bonds": "O at 1.76, O at 1.77, O at 1.78, Ge at 2.43 Å"}, {"atom": "O76", "share": 0.1, "from_the_added_atom_angstrom": 4.5, "bonds": "Ge at 1.73, Ge at 1.77 Å"}]}], "other_minima": [{"uncorrected_energy_over_this_in_hse06_ev": 0.08, "unpaired_electrons": 0}], "unpaired_electrons_tried_in_either_method": [0, 2], "starts": {"HSE06": 2, "r²SCAN": 16}, "largest_force_ev_per_angstrom": 0.023, "relaxed_positions_of_atoms_that_moved_over_0.15_angstrom": {"Ge1": [4.59, 0.48, 0.46], "Ge2": [7.25, 9.07, 10.74], "Ge3": [-0.63, 3.2, 10.34], "Ge4": [1.18, 9.12, 10.42], "Ge5": [4.14, 2.17, 9.08], "Ge6": [9.49, 9.06, 2.03], "Ge7": [1.58, 0.29, 5.68], "Ge8": [6.14, 10.66, 8.53], "Ge9": [1.59, 3.17, 5.14], "Ge10": [2.09, 6.1, 4.41], "Ge11": [1.26, 2.36, 7.99], "Ge12": [11.46, 9.3, 7.29], "Ge13": [2.15, 6.89, 7.52], "Ge14": [7.16, 9.13, 6.21], "Ge15": [1.32, 8.5, 2.82], "Ge16": [6.41, 1.3, 7.35], "Ge17": [6.08, 2.84, 1.38], "Ge18": [10.14, 6.07, 3.48], "Ge19": [3.45, 4.6, 0.73], "Ge20": [4.19, 5.35, 9.48], "Ge21": [1.74, 9.57, 5.89], "Ge22": [4.25, 10.1, 10.72], "Ge23": [-0.03, 6.42, 10.06], "Ge24": [4.11, 7.37, 2.5], "Ge25": [1.67, 2.02, 1.23], "Ge26": [6.96, 5.08, 11.13], "Ge27": [7.08, 5.42, 2.73], "Ge28": [10.75, 2.97, 3.55], "Ge29": [8.83, 2.07, 5.75], "Ge30": [6.59, 8.44, 3.4], "Ge32": [12.27, 9.66, 1.01], "Ge33": [9.02, 1.86, 8.67], "Ge34": [9.35, 11.62, 7.04], "Ge35": [8.99, 6.48, 9.34], "O36": [10.49, 1.48, 2.65], "O37": [2.09, 3.74, 1.35], "O38": [1.91, 3.5, 6.84], "O39": [2.81, 5.31, 10.56], "O40": [0.99, 10.21, -0.07], "O41": [-0.21, 2.93, 8.68], "O42": [0.48, 9.36, 8.84], "O43": [9.4, 2.79, 7.24], "O44": [12.34, 11.32, 1.56], "O45": [0.78, 1.66, 2.65], "O46": [3.68, 6.35, 8.16], "O47": [2.7, 8.16, 1.8], "O49": [4.79, 1.29, 10.42], "O50": [9.61, 0.5, 5.57], "O51": [1.61, 6.13, 6.06], "O52": [7.95, 7.8, 9.78], "O53": [8.11, 9.06, 0.89], "O55": [-0.23, 4.84, 10.75], "O56": [7.26, 1.91, 8.78], "O57": [10.38, 7.49, 2.52], "O58": [6.36, 3.81, 2.81], "O59": [6.93, 3.41, 11.69], "O60": [4.65, 3.37, 0.53], "O61": [9.41, 0.18, 8.37], "O62": [2.41, 2.11, 9.27], "O63": [5.25, 8.7, 2.3], "O65": [4.71, 1.47, 7.58], "O66": [8.5, 5.53, 3.69], "O67": [8.95, 5.86, 7.7], "O68": [2.24, 11.22, 6.18], "O69": [8.45, 10.27, 6.44], "O70": [6.13, 6.69, 3.45], "O71": [10.65, 9.21, 0.63], "O72": [10.16, 8.18, 7.4], "O73": [4.67, 3.8, 8.86], "O74": [6.13, 9.17, 7.61], "O76": [2.03, 9.36, 4.2], "O77": [9.25, 3.07, 4.44], "O79": [2.99, 0.91, 0.97], "O80": [10.91, 10.93, 7.39], "O81": [10.62, 6.84, 9.76], "O82": [3.6, 6.89, 4.13], "O83": [10.94, 4.59, 2.87], "O84": [0.83, 7.54, 11.08], "O85": [0.76, 6.46, 8.5], "O86": [2.24, 4.38, 4.09], "O87": [8.27, 8.81, 3.35], "O88": [8.43, 5.1, 10.24], "O89": [3.98, 11.23, 12.04], "O90": [9.88, 2.48, 10.04], "O91": [5.5, 8.89, 10.88], "O92": [2.56, 8.53, 7.02], "O93": [0.85, 6.9, 3.46], "O94": [7.07, 1.97, 5.88], "O95": [-0.16, 3.04, 5.06], "O96": [2.9, 9.13, 10.27], "O97": [4.63, 11.02, 9.28], "O98": [10.49, 6.36, 5.2], "O99": [-2.16, 11.04, 3.1], "O100": [7.47, 5.88, 1.09], "O101": [7.87, 7.57, 5.89], "O102": [6.09, 9.31, 4.84], "O103": [7.39, 10.52, 9.75], "O104": [0.02, 9.38, 6.12], "O105": [5.65, 5.85, 10.26], "O106": [0.95, 0.85, 7.2], "O107": [4.25, 5.84, 1.62], "Ta108": [-0.6, 0.21, 3.06]}}]}